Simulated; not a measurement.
{"formula": "Y5PdAl4", "space_group": "P4/mmm", "property": "surface energy and work function", "of": {"face": "(0 0 1)", "terminations": ["Y, with Al at 1.81 Å, Y at 3.64 Å, Al at 5.45 Å, Y at 7.29 Å and Pd at 8.98 Å beneath it as cut", "Al, with Y at 1.82 Å, Al at 3.64 Å, Y at 5.48 Å and Pd at 7.17 Å beneath it as cut"]}, "method": {"name": "r²SCAN on a slab", "program": "dft", "known_error": "In our r²SCAN tests, work functions were 0.2 eV too low on average and up to 0.7 (37 faces of 16 crystals), and five elements' mean surface energies within 21% of measurement; compounds' are untested."}, "notes": ["The surface stress is rough: in our test on one face of a metal, it went from 0.8 to 1.9 N/m with the mesh and the thickness.", "The cut breaks 31.2 Y–Al (3.11 Å) and 7.8 Y–Y (3.64 Å) bonds per nm², for the two new faces together.", "The slab's two sides differ, so its energy and stress are their means, and any pair of numbers is in the order of the terminations.", "The slab is bare and stoichiometric. A learned potential (PET-OMat) chose its cut and starting positions, from which r²SCAN relaxed it, with its middle held. A reconstruction may have been missed, and no other thickness was tried."], "structure": {"cell": {"a": 3.578, "c": 17.968}, "sites": [["Y", "1a", 0, 0, 0], ["Y", "2g", 0, 0, 0.2025], ["Y", "2g", 0, 0, 0.4059], ["Pd", "1d", 0.5, 0.5, 0.5], ["Al", "2h", 0.5, 0.5, 0.101], ["Al", "2h", 0.5, 0.5, 0.3035]], "relaxed_in": "r²SCAN", "starting_structure": "a calculated one from the Alexandria database", "slab": {"atoms": 10, "thickness_A": 18.0, "surface_cell": {"a": 3.58, "b": 3.58, "gamma": 90.0}}}, "values": {"mean_surface_energy_J_per_m2": 1.45, "work_function_eV": [3.46, 3.96], "mean_tensile_surface_stress_averaged_over_directions_N_per_m": 1.2, "outer_atoms_move_out_from_slab_middle_A": [{"Y": -0.04}, {"Al": -0.11}]}, "ground_state": {"method": "r²SCAN", "program": "dft", "energy_above_hull_meV_per_atom": 41, "magnetic_order": "none"}, "notes_on_the_results": {"notes": ["Another cut of this face gives 1.45 J/m², as the mean of its two sides.", "Another cut of this face gives 1.43 J/m²."]}, "run_times": {"this_property": ["The learned potential PET-OMat, first guess at the structure, which DFT may not use (10 atoms): 7 s on 4 vCPUs (AMD EPYC).", "The learned potential PET-OMat, screening and relaxations of candidate slabs, 3 runs (at most 112 atoms): from 22 s (1 face) to 2.4 min (15 faces) on 16 vCPUs, summing to 3.4 min.", "r²SCAN relaxation in a fixed cell, 5 runs (cell with vacuum): from 8 s (10 atoms, 121 k-points, 3 steps) to 1.9 min (100 atoms, 12 k-points, 5 steps) on 16 vCPUs, summing to 3.9 min.", "r²SCAN single point, 7 runs: from 8 s (10 atoms, 1,024 k-points) to 4.1 min (20 atoms, 624 k-points) on 16 vCPUs, summing to 9.0 min.", "r²SCAN single point, 2 runs (10 atoms, 256 k-points, cell with vacuum): 66 to 87 s each on 4 vCPUs (Intel Xeon).", "Together these used 4.5 vCPU-hours.", "These runs were for 5 cuts of its faces together."]}}